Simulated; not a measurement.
{"material": "amorphous Si₅₃Mg₃₉B₈ oxynitride with 27% N", "nominal_atomic_percent": {"B": 3.36, "Mg": 16.36, "N": 15.67, "O": 42.37, "Si": 22.24}, "how_its_cells_were_made": "The learned potential PET-MAD-S 1.6 cooled 6 melts of about 98 atoms (starting temperature 3900 to 4400 K) at 110 to 120 K/ps, with its pressure corrected to DFT's, to 45% of their starting temperature, and then to 300 K in a few ps. VASP, in r²SCAN+rVV10 without spin, then relaxed each glass's atoms and volume at 0 K. Springs kept the hot anions from pairing. So fast a quench leaves more disorder than a real glass has, and the composition may really crystallise or unmix.", "cell": "Number 1 of 6. One cell's values scatter about the glass's.", "atoms_in_the_cell": {"B": 3, "Mg": 16, "N": 15, "O": 42, "Si": 22}, "structure": {"method": "A learned potential's quench, last relaxed in r²SCAN+rVV10 by our DFT code.", "cubic_cell_side_angstrom": 10.726, "positions_angstrom": {"B": [[1.13, 10.33, 8.22], [9.61, 1.27, 3.75], [3.05, 8.43, 0.8]], "Mg": [[9.01, 3.45, 7.1], [4.5, 4.75, 7.56], [0.07, 9.92, 5.4], [6.07, 4.57, 10.53], [1.72, 4.75, 3.24], [1.34, 9.69, 10.63], [1.29, 1.98, 7.98], [5.11, 0.8, 2.99], [4.93, 9.24, 10.35], [10.22, 6.24, 4.02], [5.24, 4.44, 4.24], [7.73, 0.54, 5.43], [2.08, 1.67, 0.41], [5.24, 7.5, 2.35], [6.3, 9.76, 7.31], [6.9, 1.83, 8.92]], "N": [[2.06, 0.28, 9.06], [3.97, 2.02, 1.42], [1.77, 3.79, 1.39], [6.9, 4.01, 3.16], [7.59, 2.94, 5.74], [7.04, 8.69, 2.46], [5.83, 0.08, 1.14], [2.37, 4.92, 7.08], [4.02, 7.45, 0.5], [8.69, 10.21, 0.48], [3.6, 8.37, 3.4], [3.65, 0.45, 4.47], [5.36, 8.01, 6.64], [9.18, 7.95, 4.35], [2.18, 5.62, 9.88]], "O": [[5.45, 5.38, 5.95], [6.26, 2.58, 10.63], [1.23, 6.67, 3.28], [0.67, 9.11, 8.83], [8.52, 3.15, 8.99], [1.42, 9.34, 4.01], [0.64, 0.12, 7.09], [10.44, 4.44, 10.37], [3.64, 4.27, 3.18], [3.22, 9.71, 0.39], [6.84, 8.8, 10.45], [2.88, 7.41, 8.04], [4.8, 2.75, 5.41], [6.52, 6.97, 4.23], [8.57, 6.17, 2.68], [0.32, 6.57, 8.2], [4.2, 4.62, 0.61], [6.88, 1.32, 3.8], [7.75, 9.47, 6.08], [4.67, 0.98, 9.57], [7.78, 6.85, 6.48], [0.52, 0.51, 0.56], [1.72, 2.91, 9.63], [2.17, 2.73, 5.4], [1.73, 8.26, 1.36], [9.22, 2.59, 3.59], [3.43, 1.35, 7.15], [7.58, 10.58, 8.7], [0.18, 3.27, 7.01], [9.27, 2.19, 0.61], [4.33, 9.65, 8.25], [9.82, 0.5, 2.65], [5.79, 3.23, 7.85], [0.55, 4.74, 4.85], [10.05, 8.4, 6.7], [8.03, 4.51, 0.57], [6.21, 0.92, 6.76], [4.91, 5.67, 9.26], [2.88, 9.12, 6.09], [6.23, 5.97, 1.47], [9.02, 8.26, 9.11], [9.64, 0.67, 4.96]], "Si": [[5.21, 1.47, 0.4], [3.46, 3.63, 1.69], [10.35, 8.01, 8.24], [7.64, 2.78, 4.01], [1.34, 4.22, 10.52], [8.15, 9.51, 9.74], [7.86, 7.58, 3.36], [9.09, 3.54, 10.47], [3.8, 5.96, 10.42], [3.46, 1.74, 5.52], [7.13, 9.74, 1.21], [3.85, 8.37, 7.16], [1.96, 8.06, 3.01], [6.11, 2.52, 6.44], [1.92, 6.06, 8.23], [8.61, 8.15, 5.89], [9.74, 0.71, 1.05], [1.31, 4.02, 6.09], [7.44, 5.1, 2.04], [3.08, 9.59, 4.5], [6.21, 6.8, 5.87], [3.6, 0.43, 8.49]]}}, "density": {"method": "The volume that VASP's r²SCAN+rVV10 gave after the learned potential's quench.", "known_error": "It was 4% from the measured density (root mean square) in 45 oxide glasses and dense films.", "g_per_cm3": 2.59}, "thermal_conductivity": {"method": "Calculated by the harmonic theory of Allen and Feldman, in r²SCAN+rVV10 without spin, by our plane-wave PAW DFT code. That relaxed the cell's atoms again at its volume, to 0.003 eV/Å, and found its force constants by perturbation theory, at 500 eV and Γ. They were interpolated to 4×4×4 wavevectors, with the long-ranged forces of the Born charges. A mode's diffusivity sums its couplings to the others by the heat flux, and we gave that sum's delta function a Gaussian's standard deviation of 1.5 meV, which is four spacings of the lower half of the modes. The modes have Bose–Einstein statistics, and the structure is frozen at every temperature. Anharmonicity, the long free paths of sound waves, any electrons' heat and a film's interfaces are left out.", "known_error": "It usually reads low, and it failed its check on films. For about 55 bulk oxide glasses at room temperature, it gave a median 0.8 of the measured value, and 0.65 to 1.1 for eight in ten. About a quarter of those were measured as diffusivities, which we multiplied by our own heat capacities. For 19 oxide and nitride films the median was 0.8 too, but that range was 0.5 to 1.6, and it predicted the changes between one laboratory's films no better than assuming none. In–Zn and In–Ga–Zn oxides read 0.45 to 0.75, and no oxide of Hf or Zr could be checked. Other temperatures are nearly unchecked, and the cold values can be much lower still, as Si₃N₄'s was at 100 K.", "at_300_k_w_per_m_k": 1.01, "along_x_y_and_z_at_300_k_w_per_m_k": [0.964, 1.04, 1.02], "by_temperature_w_per_m_k": {"100 K": 0.452, "150 K": 0.668, "200 K": 0.821, "250 K": 0.929, "300 K": 1.01, "400 K": 1.11, "500 K": 1.17, "600 K": 1.21}}, "dielectric_response": {"method": "Perturbation theory in r²SCAN+rVV10 by our DFT code, on a shifted 2×2×2 mesh, with the ions' part from the harmonic modes at Γ. One soft mode can dominate that part in a cell.", "known_error": "These weren't themselves checked against measurements. In 356 oxide cells both constants were a median 2% above those of a method in VASP, whose static constant erred by about 25% against measured oxides. That one was 1.6 to 1.8 times too high for five of nine films with much La or Zr, and only 0.4 to 0.6 of the four highest measured constants, those of Nb₂O₅, SrTa₂O₆, LaLuO₃ and a bismuth borate.", "electronic_dielectric_constant": 2.73, "static_dielectric_constant": 6.46, "mean_born_charges_e": {"B": 1.97, "Mg": 2.01, "N": -2.06, "O": -1.78, "Si": 3.07}}, "run_times": ["r²SCAN+rVV10 relaxation, perturbation theory with a field and Allen–Feldman sums in our DFT code (98 atoms): 431 s on 16 vCPUs (AMD EPYC)."]}